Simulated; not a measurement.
{"fragment": "Al(Me-amd)", "formula": "AlC4H9N2", "abbreviations": {"Me-amd": "N,N'-dimethylacetamidinate, C4H9N2"}, "face": "θ-CuAl₂(001)", "about": "Part of a network of reactions for the thermal atomic layer deposition of CuAl2 on itself. The slab was cut from the crystal at rev-vdW-DF2's lattice (a = 6.044, c = 4.870 Å), and is 7.1 Å thick, with its lowest 55% of atoms held and Al outermost. In rev-vdW-DF2 it had the lowest surface energy of 29 endings of 9 low-index faces that aren't polar, each in its smallest cell, at chemical potentials midway between those of the film's equilibria with its two neighbouring solids. In rev-vdW-DF2's tests of this slab with Cl, CO and an adatom, a finer k-mesh than the energies' moved an energy of adsorption by up to 0.07 eV (5.8%), a wider cell (where the site was the same) by 0.02 eV (1.8%), and more held layers by 0.10 eV (8.0%), where the percentages are of those energies' mean size. The film is taken to be this form of the crystal, though it may grow in another, or be amorphous.", "method": "Plane-wave PAW DFT. rev-vdW-DF2 made the structures and vibrations, from starts that learned potentials proposed, and r²SCAN+rVV10, optB88-vdW and RPBE are single points on those structures. optB88-vdW is close kin to rev-vdW-DF2, so their agreement shows little, and RPBE has no dispersion, so it binds large fragments too weakly. A star marks what is adsorbed. Each fragment is alone in its cell on a clean face, where a film that grows is crowded and rough. Energies are electronic, with no zero-point energy unless they say so. The slab is Al64Cu24, with its lowest 48 atoms held, in a cell of 1.46 nm² by 25 Å, with a dipole correction. Its k-mesh is 3×3 for structures and 3×3 for energies, which are extrapolated from a Gaussian smearing of 0.2 eV. Each energy had a search for lower electronic states. rev-vdW-DF2's also tested for a magnet, and the other methods have spin only where it found one. Free molecules and solids were relaxed in rev-vdW-DF2 too, in cells and meshes of their own, and each method has one cutoff for them and the slab. Atoms count as bonded within 1.22 times the sum of their covalent radii plus 0.1 Å, and hollows of different stacking aren't told apart. Wavenumbers are with the slab held still, so by the reduced mass the stretch of a bond to one of its atoms is too low, by up to about half where that atom is much the lighter.", "search": "The learned potential PET-MAD relaxed 112 starts, which were made by docking it at random sites. It then tried 96 changes to the lowest. Another learned potential relaxed 144 more starts. DFT relaxed 5 of the proposed structures.", "known_errors": ["Against 9 binding energies of H, O and small molecules on Ru, Rh and Ir, derived from measurements, the mean absolute error was 0.33 eV (29% of the mean size) in rev-vdW-DF2, 0.49 (43%) in r²SCAN+rVV10, 0.33 (29%) in optB88-vdW and 0.29 (25%) in RPBE. In rev-vdW-DF2, all of them were too strong. RPBE's error is mostly that of NH₃ and two alkanes, which it binds too weakly or not at all. In rev-vdW-DF2, 7 differences between them of over 0.2 eV (0.61 on average) were 25% off, and 100% had the right sign. So rev-vdW-DF2 missed our pass mark (0.2 eV and 25%, with differences under 50% off and 85% right in sign). Trends between faces are barely tested. No measured case had a halogen, a precursor or a large ligand, or was on Mo or a compound.", "In all 26 whole reactions that were checked against tabulated enthalpies (of metal halides, carbonyls and RuO₄), all four methods put the way from the gaseous precursor to the film too far uphill, by a mean 1.6 to 1.9 eV a molecule (47% to 57% of the mean size). Their spread doesn't show this error, and how it's shared among the steps is unknown.", "A random 75 early fragments were searched again, about three times as hard and from another seed. In rev-vdW-DF2 that found a state over 0.1 eV lower (3% of a mean formation energy) in 6 of them, by at most 0.8 eV. The larger ones among them had had about 50 to 65 starts on PET-MAD, where later ones have 112."], "first_starts_that_became_something_else_on_PET-MAD": {"Al* + Me-amd*": 2}, "formation_energy_eV": {"reaction": "Al(solid) + 4 CH4(g) + 2 NH3(g) → Al(Me-amd)* + 6.5 H2(g)", "rev-vdW-DF2": 2.73, "r²SCAN+rVV10": 3.33, "optB88-vdW": 2.43, "RPBE": 4.93, "range": "2.50 eV, 75% of their mean size (0.90 eV without RPBE)", "signs": "agree"}, "in_rev-vdW-DF2": {"bonded": "Al to 4 Al and 1 Cu; N to 1 Al; C to 1 Al; N to 2 Al", "bonds_to_the_slab_Å": {"Al1–Al(s)": [2.56, 2.65, 2.8, 2.93], "Al1–Cu(s)": [2.67], "N6–Al(s)": [2.03], "C7–Al(s)": [2.05], "N12–Al(s)": [1.95, 2.15]}, "own_bonds_Å": {"Al1–N6": 2.04, "C2–N6": 1.49, "N6–C7": 1.52, "C7–C8": 1.53, "C7–N12": 1.51, "N12–C13": 1.49}, "bader_charge_e": -1.93, "bader_charges_e": {"Al1": 0.53, "C2": 0.28, "N6": -1.49, "C7": -0.05, "C8": 0.01, "N12": -1.47, "C13": 0.27}, "work_function_eV": {"clean": 4.06, "with_it": 3.62}, "d_band_centre_of_the_bonded_atoms_when_clean_eV": -3.8, "largest_move_of_a_slab_atom_Å": 0.59, "poses_and_their_eV_above_it_on_the_structures_mesh": [["Al to 4 Al and 1 Cu; N to 1 Al; C to 1 Al; N to 2 Al", 0.0], ["Al to 4 Al and 1 Cu; N to 1 Al (×2); C to 1 Al", 0.01], ["Al to 4 Al and 1 Cu; N to 1 Al (×2); C to 1 Al", 0.12], ["Al to 4 Al and 1 Cu; N to 1 Al", 0.17], ["Al to 4 Al and 1 Cu; C to 1 Al; N to 2 Al", 0.22]], "structure_Å": "Al1 0.00 0.00 1.65; C2 1.62 -2.06 3.13; H3 2.23 -2.97 3.05; H4 2.31 -1.20 3.21; H5 1.03 -2.10 4.06; N6 0.77 -1.87 1.93; C7 -0.44 -2.77 1.79; C8 -1.37 -2.65 3.00; H9 -1.69 -1.61 3.14; H10 -0.92 -3.00 3.94; H11 -2.29 -3.25 2.83; N12 -0.15 -4.22 1.49; C13 0.16 -5.10 2.66; H14 0.34 -6.12 2.29; H15 -0.69 -5.15 3.36; H16 1.05 -4.77 3.20; Cu(s) 0.01 -0.34 -1.00; Al(s) 1.21 1.74 0.22; Al(s) 1.88 -1.54 0.27; Al(s) -2.15 0.65 0.24; Al(s) -1.35 -2.08 0.09; Al(s) 1.03 -4.47 -0.04; Al(s) -1.69 -5.14 0.30"}, "run_times": ["a search for a fragment's poses with the learned potential PET-MAD (104 atoms): 1,133 s on 16 vCPUs (AMD EPYC).", "relaxations with a learned potential, and not DFT (104 atoms): 32 s on one shared H100.", "rev-vdW-DF2 relaxation of a slab, 6 runs (88 to 104 atoms): 45 to 337 s each on 16 vCPUs (AMD EPYC).", "rev-vdW-DF2 single point on a slab, with a search for lower electronic states, 4 runs (88 to 104 atoms): 29 to 412 s each on 16 vCPUs (AMD EPYC).", "r²SCAN+rVV10 single point on a slab, with a search for lower electronic states, 2 runs (88 to 104 atoms): 112 to 237 s each on 16 vCPUs (AMD EPYC).", "optB88-vdW single point on a slab, with a search for lower electronic states, 2 runs (88 to 104 atoms): 32 to 66 s each on 16 vCPUs (AMD EPYC).", "RPBE single point on a slab, with a search for lower electronic states, 2 runs (88 to 104 atoms): 34 to 50 s each on 16 vCPUs (AMD EPYC).", "rev-vdW-DF2 force constants of an adsorbate by finite differences in the DFT code, 3 runs (104 atoms): 820 to 1,313 s each on 16 vCPUs (AMD EPYC)."]}